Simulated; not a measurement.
{"formula": "CaMgCo2F8", "space_group": "Cmmm", "property": "band gap and magnetic moments under pressure", "method": {"name": "r²SCAN+U (U = 2.3 eV on Co), from cells of slightly less and more volume with the shape and atoms relaxed, at 0 K", "program": "dft", "known_error": "In our tests of r²SCAN on nine mostly stiff crystals without moments, the gap's dE/d ln V was on average 1.0 eV from the measured one and its dE/dP 7 meV per GPa, though a soft crystal's error per GPa can be many times that, and those tests say nothing of a magnet's slopes."}, "notes": ["The remaining notes are on the crystal's structure and ground state.", "In our tests on five chlorides and bromides, the gap in r²SCAN with a U was up to 1.5 eV too narrow. We have tested no fluoride, whose gap may be several eV too narrow.", "r²SCAN+U can choose the wrong magnetic order, or give one to a crystal that really has none."], "values": {"gap_slope_with_pressure_meV_per_GPa": -12.3, "gap_slope_with_log_volume_eV": 1.21, "least_direct_gap_slope_with_log_volume_eV": 1.08, "log_moment_slope_with_log_volume": 0.01, "hydrostatic_bulk_modulus_GPa": 98.0}, "structure": {"cell": {"a": 6.7, "b": 6.831, "c": 6.514}, "sites": [["Ca", "2a", 0, 0, 0], ["Mg", "2d", 0, 0, 0.5], ["Co", "4l", 0, 0.5, 0.2604], ["F", "4i", 0, 0.3216, 0], ["F", "4j", 0, 0.2992, 0.5], ["F", "8o", 0.2, 0, 0.2747]], "relaxed_in": "r²SCAN+U (U = 2.3 eV on Co)", "starting_structure": "a calculated one from the Alexandria database"}, "ground_state": {"method": "r²SCAN+U", "program": "dft", "energy_above_hull_meV_per_atom": 39, "band_gap_eV": 3.99, "magnetic_order": "antiferromagnetic"}, "notes_on_the_results": {"notes": ["With 2% less and more volume (steps of 0.02 in ln V), and the shape and atoms relaxed, in the same magnetic order, the pressure changes by +2.05 and −1.87 GPa, which is a bulk modulus of 98.0 GPa. Each 1% of volume changes a by 0.37%, b by 0.42% and c by 0.21%.", "The r²SCAN+U gap changes by −24 meV when squeezed and by +24 meV when stretched, so dE/d ln V is 1.21 eV and dE/dP is −12.3 meV per GPa.", "The least direct gap changes by −22 meV when squeezed and by +21 meV when stretched, so its dE/d ln V is 1.08 eV and its dE/dP is −11.0 meV per GPa.", "The integral of the spin density's size, which is 0.50 μB per atom, changes by −0.02% when squeezed and by +0.01% when stretched, so d ln m/d ln V is 0.01."]}, "run_times": {"this_property": ["r²SCAN+U relaxation in a fixed cell, 7 runs (24 atoms, 120 k-points, spin-polarised): from 29 s (1 step) to 58 s (4 steps) on 16 vCPUs (AMD EPYC), summing to 5.1 min.", "r²SCAN+U single point with band energies, 3 runs (24 atoms, 120 k-points, spin-polarised): from 28 s to 35 s (both of those: bands at 48 k-points) on 16 vCPUs (AMD EPYC), summing to 96 s.", "Together these used 1.8 vCPU-hours."]}}